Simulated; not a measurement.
{"formula": "MgS", "space_group": "R3m", "property": "dielectric response", "method": {"name": "r²SCAN perturbation theory, at 0 K", "program": "our DFT code", "known_error": "In our tests against measurements, in r²SCAN, electronic permittivities of main-group and closed-shell compounds were typically 4% too high (65 crystals), and static ones under 20 were 4% off (85, mostly measured at room temperature)."}, "notes": ["The indices and the reflectance, at normal incidence, hold well below the gap and above the vibrations, and the polarisability is by Clausius and Mossotti's relation. A single permittivity is a mean over directions, and the single index and the reflectance follow from the mean electronic permittivity. The principal indices are listed lowest first, and the birefringence is their spread.", "Tensors have x along a and y in the plane of a and b, and a Born tensor is that of the atom at its site's listed position, with a row for each direction of the field. An element's sites are numbered in the structure's order.", "The listed frequencies are harmonic, at Γ and transverse, with each degenerate set given once. Stability away from Γ wasn't calculated.", "The static permittivity is for a cell that keeps its shape, so it leaves out any part from a piezoelectric strain.", "The remaining notes are on the crystal's structure and ground state.", "The gap in r²SCAN is typically 20 to 30% too narrow, by our tests."], "structure": {"cell": {"a": 4.011, "c": 58.633}, "sites": [["Mg", "3a", 0, 0, 0], ["Mg", "3a", 0, 0, 0.111], ["Mg", "3a", 0, 0, 0.222], ["Mg", "3a", 0, 0, 0.389], ["Mg", "3a", 0, 0, 0.611], ["Mg", "3a", 0, 0, 0.8334], ["S", "3a", 0, 0, 0.0419], ["S", "3a", 0, 0, 0.1529], ["S", "3a", 0, 0, 0.2639], ["S", "3a", 0, 0, 0.4308], ["S", "3a", 0, 0, 0.6529], ["S", "3a", 0, 0, 0.8751]], "relaxed_in": "r²SCAN", "starting_structure": "a calculated one from the Alexandria database"}, "values": {"static_permittivity": 6.27, "electronic_permittivity": 3.76, "ionic_permittivity": 2.51, "refractive_index": 1.94, "principal_refractive_indices": [1.937, 1.937, 1.944], "birefringence": 0.007, "reflectance_below_the_gap": 0.102, "electronic_polarisability_Å3_per_formula_unit": 5.19, "static_permittivity_tensor": [[6.22, 0, 0], [0, 6.22, 0], [0, 0, 6.38]], "electronic_permittivity_tensor": [[3.75, 0, 0], [0, 3.75, 0], [0, 0, 3.78]], "born_charges_e": [{"site": "Mg1", "mean": 1.9, "tensor": [[1.89, 0, 0], [0, 1.89, 0], [0, 0, 1.9]]}, {"site": "Mg2", "mean": 1.9, "tensor": [[1.88, 0, 0], [0, 1.88, 0], [0, 0, 1.96]]}, {"site": "Mg3", "mean": 1.9, "tensor": [[1.88, 0, 0], [0, 1.88, 0], [0, 0, 1.96]]}, {"site": "Mg4", "mean": 1.89, "tensor": [[1.9, 0, 0], [0, 1.9, 0], [0, 0, 1.87]]}, {"site": "Mg5", "mean": 1.9, "tensor": [[1.89, 0, 0], [0, 1.89, 0], [0, 0, 1.9]]}, {"site": "Mg6", "mean": 1.89, "tensor": [[1.9, 0, 0], [0, 1.9, 0], [0, 0, 1.87]]}, {"site": "S1", "mean": -1.9, "tensor": [[-1.88, 0, 0], [0, -1.88, 0], [0, 0, -1.93]]}, {"site": "S2", "mean": -1.9, "tensor": [[-1.88, 0, 0], [0, -1.88, 0], [0, 0, -1.93]]}, {"site": "S3", "mean": -1.89, "tensor": [[-1.89, 0, 0], [0, -1.89, 0], [0, 0, -1.9]]}, {"site": "S4", "mean": -1.89, "tensor": [[-1.89, 0, 0], [0, -1.89, 0], [0, 0, -1.9]]}, {"site": "S5", "mean": -1.9, "tensor": [[-1.89, 0, 0], [0, -1.89, 0], [0, 0, -1.9]]}, {"site": "S6", "mean": -1.89, "tensor": [[-1.89, 0, 0], [0, -1.89, 0], [0, 0, -1.9]]}], "infrared_active_frequencies_cm-1": [48, 48, 78, 80, 89, 117, 118, 218, 220, 281, 330, 332, 333, 333, 335, 337, 338, 341, 378, 380, 417, 418], "permittivity_that_each_adds": [0.0, 0.0, 0.0, 0.0, 0.0, 0.0, 0.0, 0.0, 0.0, 0.0, 0.75, 0.02, 0.06, 0.0, 0.32, 0.02, 1.23, 0.11, 0.0, 0.0, 0.0, 0.0], "other_optical_frequencies_cm-1": [], "highest_polar_longitudinal_frequency_cm-1": 434}, "measured": ["Measured on MgS (rock salt, Fm-3m): electronic permittivity 5.1.", "Measured on MgS (rock-salt, Fm-3m): electronic permittivity 5.11.", "Measured on MgS (Fm-3m): highest zone-centre phonon 240 cm⁻¹ (infrared spectroscopy).", "Measured on MgS (Fm-3m): refractive index 2.271 (at 589 nm, 298 K).", "Measured on MgS (B1, Fm-3m): refractive index 2.271 (at 589 nm).", "Measured on MgS (rock salt, Fm-3m): static permittivity 11.", "Measured on MgS (NaCl type, Fm-3m): zone-centre LO phonon 430 cm⁻¹."], "ground_state": {"method": "r²SCAN", "program": "our DFT code", "energy_above_hull_meV_per_atom": 29, "magnetic_order": "none"}, "repeats": [{"of": "the dielectric response", "report": ["VASP calculated the response to a field from finite fields, and the vibrations at Γ from displacements in r²SCAN, for the crystal as our DFT code relaxed it.", "Electronic permittivity ε∞, with the ions held: 3.70 in the plane of a and b and 3.75 along c, with a mean of 3.72. Well below the gap and above the vibrations, the mean gives a refractive index of 1.928, and the birefringence is 0.012, with the higher index for a field along c.", "Born charges in e, as means over directions, with their range over an element's sites: Mg +1.89 to +1.91, S −1.90.", "Static permittivity, with the ions free and the cell held: 6.18 in the plane of a and b and 6.38 along c, with a mean of 6.24. Of the 2.53 that the ions add to the mean, 1.26 comes from the vibration at 338 cm⁻¹ (kinetic energy 57% Mg and 43% S), 0.75 from that at 329 cm⁻¹ (59% Mg and 41% S) and 0.31 from that at 335 cm⁻¹ (56% Mg and 44% S). The polar vibrations' mean frequency, weighted by what each adds and taken over inverse squares, is 335 cm⁻¹.", "Optical vibrations at Γ, without the longitudinal shift, run from 48 to 418 cm⁻¹, and number 33. The lowest one's kinetic energy is 56% S and 44% Mg, and the highest one's 58% Mg and 42% S. With the field that a long polar wave brings, the highest frequency in any direction is 435 cm⁻¹.", "VASP's response to a field is on a fixed k-mesh, and unlike our DFT code's has no test of its own error. We set its finite fields up to 2.5 times as strong as those from which VASP warns of tunnelling."]}], "notes_on_the_results": {"notes": ["Of the 2.51 that the ions add to the mean permittivity, 1.23 comes from the vibration at 338 cm⁻¹ (kinetic energy 57% Mg and 43% S), 0.75 from that at 330 cm⁻¹ (59% Mg and 41% S) and 0.32 from that at 335 cm⁻¹ (56% Mg and 44% S). The polar vibrations' mean frequency, weighted by what each adds and taken over inverse squares, is 335 cm⁻¹.", "The lowest optical vibration's kinetic energy is 56% S and 44% Mg, and the highest one's 58% Mg and 42% S.", "The remaining notes are on the crystal's structure and ground state.", "The crystal lies 29 meV per atom above another structure of this formula, a measured one (COD 9008672) in space group Fm-3m."]}, "run_times": {"this_property": ["Our DFT code, r²SCAN DFPT Γ-point phonons, permittivity and Born charges with their ground state (12 atoms, 49 k-points, further k-points of its own for the field's response): 16 s on 16 vCPUs (AMD EPYC)."]}}